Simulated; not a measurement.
{"formula": "Cd2OTe", "space_group": "I-42d", "property": "Seebeck coefficient against doping and temperature", "of": {"carriers": "holes"}, "method": {"name": "Boltzmann equation at a constant relaxation time, on r²SCAN's bands with spin–orbit coupling", "program": "The DFT code and BoltzTraP2 26.3.1", "known_error": "In our tests on six undoped semimetals at 300 K, it had the wrong sign in four, and missed the measured coefficients by 9 to 177 μV/K. In later tests with the DFT code on ScAs and WSi₂, whose bands overlap by over 1 eV, it had the right signs, and missed their small coefficients by up to 7 μV/K. In our tests on 18 doped crystals with gaps under 1 eV in r²SCAN, it missed 76 measured coefficients by 24 μV/K in the median, and nine in ten by under 100."}, "notes": ["BoltzTraP2 interpolated the bands from 112 k-points that symmetry leaves distinct, and misses further points near the edges by about 1 meV.", "The undoped values hang on the gap, and the coefficient above all on the assumption that electrons and holes have the same relaxation time.", "Each mass is that of one parabolic band with as many holes and the same conductivity or Seebeck coefficient. Those are of the holes alone, and count the undoped crystal's own among them.", "The values without an axis are for grains of all orientations side by side.", "While one sign of carrier conducts, the coefficient depends on how the relaxation time changes with energy, and not on its length. The second set of values has scattering in proportion to the density of states, which in doped crystals missed measurements by more, nearly always falling short, and sometimes had the wrong sign.", "Doping only moves the Fermi level in the static crystal's bands, which is crude at 10²¹ per cm³. Phonon drag and polarons are left out, and whether the crystal can be so doped or so heated isn't calculated.", "The remaining notes are on the crystal's structure and ground state.", "The gap of an oxide of Zn, Cd, In or tetravalent Sn in r²SCAN is often half the real one."], "caution": "Some of these results are doubtful; see the notes after them.", "values": {"net_doping_per_cm3": [1e+18, 1e+19, 1e+20, 1e+21], "seebeck_coefficient_microvolt_per_K": {"300 K": [-66, 63, 258, 105], "600 K": [-66, -40, 191, 151], "900 K": [-69, -59, 75, 169]}, "seebeck_coefficient_with_scattering_by_density_of_states_microvolt_per_K": {"300 K": [-51, -88, -196, 13], "600 K": [-36, -46, -102, -180], "900 K": [-33, -37, -70, -170]}, "seebeck_coefficient_by_axis_microvolt_per_K": {"a": {"300 K": [-75, 51, 255, 107], "600 K": [-78, -57, 177, 156], "900 K": [-81, -74, 50, 172]}, "c": {"300 K": [-56, 75, 261, 103], "600 K": [-50, -20, 205, 147], "900 K": [-51, -39, 103, 166]}}, "conductivity_over_relaxation_time_1e18_per_ohm_m_s": {"300 K": [0.7, 0.52, 1.7, 16], "600 K": [2.3, 2.0, 2.2, 15], "900 K": [4.4, 4.0, 3.3, 13]}, "conductivity_over_relaxation_time_by_axis_1e18_per_ohm_m_s": {"a": {"300 K": [0.53, 0.38, 1.2, 11], "600 K": [1.9, 1.6, 1.6, 10], "900 K": [3.8, 3.5, 2.7, 9.5]}, "c": {"300 K": [1.0, 0.8, 2.8, 26], "600 K": [3.1, 2.7, 3.4, 23], "900 K": [5.5, 5.1, 4.7, 20]}}, "undoped_seebeck_coefficient_microvolt_per_K": {"300 K": -73, "600 K": -68, "900 K": -69}, "undoped_seebeck_coefficient_with_scattering_by_density_of_states_microvolt_per_K": {"300 K": -45, "600 K": -35, "900 K": -32}, "undoped_seebeck_coefficient_by_axis_microvolt_per_K": {"a": {"300 K": -82, "600 K": -80, "900 K": -82}, "c": {"300 K": -64, "600 K": -53, "900 K": -52}}, "undoped_conductivity_over_relaxation_time_1e18_per_ohm_m_s": {"300 K": 0.78, "600 K": 2.4, "900 K": 4.4}, "undoped_conductivity_over_relaxation_time_by_axis_1e18_per_ohm_m_s": {"a": {"300 K": 0.59, "600 K": 2.0, "900 K": 3.9}, "c": {"300 K": 1.1, "600 K": 3.2, "900 K": 5.5}}, "undoped_carriers_of_each_sign_per_cm3": {"300 K": 1.8e+18, "600 K": 8.2e+18, "900 K": 1.9e+19}, "fermi_level_below_the_valence_band_top_eV": {"300 K": [-0.1, -0.07, -0.01, 0.09], "600 K": [-0.21, -0.18, -0.08, 0.07], "900 K": [-0.3, -0.28, -0.17, 0.03]}, "conductivity_mass_in_electron_masses": {"300 K": [1.7, 1.7, 1.7, 1.7], "600 K": [1.8, 1.8, 1.8, 1.9], "900 K": [2.1, 2.1, 2.1, 2.2]}, "seebeck_mass_in_electron_masses": {"300 K": [4.0, 4.0, 4.0, 3.8], "600 K": [3.5, 3.5, 3.5, 3.2], "900 K": [3.0, 3.0, 2.9, 2.7]}, "highest_power_factor_over_relaxation_time_1e10_W_per_m_K2_s": {"300 K": 20, "600 K": 34, "900 K": 37}, "doping_at_that_power_factor_per_cm3": {"300 K": 6e+20, "600 K": 9e+20, "900 K": 1e+21}, "seebeck_coefficient_at_that_power_factor_microvolt_per_K": {"300 K": 146, "600 K": 163, "900 K": 169}, "gap_of_these_bands_eV": 0.02}, "structure": {"cell": {"a": 5.796, "c": 11.328}, "sites": [["Cd", "8d", 0.1557, 0.25, 0.125], ["O", "4a", 0, 0, 0], ["Te", "4b", 0, 0, 0.5]], "relaxed_in": "r²SCAN", "starting_structure": "a calculated one from the Alexandria database"}, "ground_state": {"method": "r²SCAN", "program": "dft", "energy_above_hull_meV_per_atom": 125, "magnetic_order": "none"}, "notes_on_the_results": {"notes": ["The undoped crystal's own electrons and holes change the coefficient by 10 μV/K or more up to 10²⁰ per cm³ at 300 K, up to 10²⁰ at 600 K and up to 10²¹ at 900 K, and the second set's often at heavier doping and lower temperature too. Those values, of which some even have their sign reversed, hang on the gap, and on giving electrons and holes the same relaxation time. r²SCAN usually makes a gap too narrow. HSE06 gives these bands a gap of 0.41 eV.", "The bands have a gap of 0.02 eV, against a gap of 0.07 eV without spin–orbit coupling. A narrow gap or an overlap can change much with the method, and these results with it.", "Within 0.3 eV of their top, the valence bands have maxima at a point near k = (0.25, 0.25, 0) (4 valleys, in one spin–orbit branch), at a point near k = (0.24, 0.24, 0) (4 valleys, in one spin–orbit branch, 0.04 eV lower) and at the zone-boundary point k = (0.5, 0.5, 0) (2 valleys, in one spin–orbit branch, 0.28 eV lower). Here k is in the reciprocal axes of the conventional cell. Valleys with a barrier of under 15 meV between them count as one. Where the coupling parts the spins, a valley that is named for a point may lie beside it.", "The highest power factor is sought among the dopings of 10¹⁷ to 10²¹ per cm³ that give the coefficient the carriers' own sign, and leave the Fermi level within 0.5 eV of the gap. At 900 K it is still rising at one of those limits.", "The remaining notes are on the crystal's structure and ground state.", "Spin–orbit coupling takes the ground state's density of states at the Fermi level from 0.00 to 0.05 per eV per atom."]}, "run_times": {"this_property": ["r²SCAN+SOC single point with band energies, 4 runs (8 atoms, 245 k-points): from 13 s (bands at 8 k-points) to 26 s (bands at 86 k-points) on 16 vCPUs (AMD EPYC), summing to 71 s.", "BoltzTraP2, band interpolation and Boltzmann transport (8 atoms, 8 bands, 112 irreducible k-points): 7 s on 4 vCPUs (Intel Xeon).", "BoltzTraP2, band interpolation and search for valleys (8 atoms, 8 bands, 112 irreducible k-points): 8 s on 4 vCPUs (Intel Xeon).", "Together these used 20 vCPU-minutes."]}}